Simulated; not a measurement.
{"formula": "TiO2", "space_group": "Pnma", "property": "surface energy and band edges", "of": {"face": "(1 0 0)", "termination": "O, with Ti at 1.04 Å beneath it as cut"}, "method": {"name": "r²SCAN on a slab, with HSE06 for the band edges that are marked so", "program": "dft", "known_error": "In our tests on ten faces, ionisation energies were on average 0.4 eV off in HSE06 and 0.8 in r²SCAN, and up to 1.1 and 1.7 too low (MgO), and seven faces' affinities 0.3 and 0.4 eV off on average, and up to 0.9 and 1.2; the surface energy is untested."}, "notes": ["The cut breaks 13.8 Ti–O (2.10 Å) bonds per nm², for the two new faces together.", "The slab is bare and stoichiometric. A learned potential (PET-OMat) chose its cut and starting positions, from which r²SCAN relaxed it, with its middle held. A reconstruction may have been missed.", "The remaining notes are on the crystal's structure and ground state.", "A real form can lie above another if it is made at high pressure or temperature. DFT can also misrank two forms, as r²SCAN puts rutile above anatase, and hcp Co above bcc.", "The gap in r²SCAN is typically 20 to 30% too narrow, by our tests."], "values": {"surface_energy_J_per_m2": 0.65, "ionisation_energy_eV": 8.2, "electron_affinity_eV": 5.24, "ionisation_energy_hse06_eV": 8.97, "electron_affinity_hse06_eV": 4.83, "gap_at_face_eV": 2.95, "tensile_surface_stress_averaged_over_directions_N_per_m": 0.7, "outer_atoms_move_out_from_slab_middle_A": {"O": -0.01}}, "measured": ["Measured on TiO2 (rutile, P42/mnm): electron affinity 3.9 eV (approximate).", "Measured on TiO2 (phase not stated): electron affinity 4 eV.", "Measured on TiO2 (phase not stated): electron affinity 4.1 eV.", "Measured on TiO2 (phase not stated): ionisation energy 7.3 eV.", "Measured on TiO2 (anatase, I41/amd): ionisation energy 7.3 eV (valence band maximum relative to vacuum).", "Measured on TiO2 (rutile, P42/mnm): mean surface energy 2.2 J/m² (anhydrous surface).", "Measured on TiO2 (rutile, P42/mnm): mean surface energy 2.2 J/m² (calorimetry)."], "structure": {"cell": {"a": 9.402, "b": 2.959, "c": 4.887}, "sites": [["Ti", "4c", 0.1365, 0.25, 0.0867], ["O", "4c", 0.2648, 0.25, 0.3785], ["O", "4c", 0.4736, 0.25, 0.7075]], "relaxed_in": "r²SCAN", "starting_structure": "a measured one from the Crystallography Open Database", "slab": {"atoms": 36, "thickness_A": 28.2, "surface_cell": {"a": 2.96, "b": 4.89, "gamma": 90.0}}}, "ground_state": {"method": "r²SCAN", "program": "dft", "energy_above_hull_meV_per_atom": 57, "magnetic_order": "none"}, "notes_on_the_results": {"notes": ["The remaining notes are on the crystal's structure and ground state.", "The crystal lies 57 meV per atom above another structure of this formula, a measured one (COD 7206075) in space group I4_1/amd."]}, "run_times": {"this_property": ["The learned potential PET-OMat, first guess at the structure, which DFT may not use (12 atoms): 10 s on 4 vCPUs (Intel Xeon).", "The learned potential PET-OMat, screening and relaxations of candidate slabs, 3 runs (at most 128 atoms): from 55 s (1 face) to 10 min (13 faces) on 16 vCPUs (AMD EPYC), summing to 13 min.", "r²SCAN relaxation in a fixed cell, 6 runs (cell with vacuum): from 11 s (24 atoms, 24 k-points, 5 steps) to 31 s (60 atoms, 12 k-points, 8 steps) on 16 vCPUs (AMD EPYC), summing to 2.1 min.", "r²SCAN single point, 9 runs: from 8 s (12 atoms, 105 k-points) to 44 s (36 atoms, 21 k-points, cell with vacuum) on 4 vCPUs (AMD EPYC), summing to 3.2 min.", "r²SCAN single point, 3 runs (cell with vacuum): from 10 s (36 atoms, 35 k-points) to 19 s (60 atoms, 21 k-points) on 16 vCPUs (AMD EPYC), summing to 44 s.", "r²SCAN single point with band energies, 3 runs (cell with vacuum): from 18 s (36 atoms, 35 k-points, bands at 43 k-points) to 37 s (60 atoms, 21 k-points, bands at 27 k-points) on 16 vCPUs (AMD EPYC), summing to 90 s.", "r²SCAN single point with band energies (12 atoms, 64 k-points, bands at 1 k-point): 8 s on 4 vCPUs (AMD EPYC).", "HSE06 single point with band energies (12 atoms, 64 k-points, bands at 2 k-points): 23 s on 16 vCPUs (Intel Xeon Platinum 8488C).", "HSE06 single point, 3 runs (cell with vacuum): from 21 s (24 atoms, 15 k-points) to 43 s (36 atoms, 10 k-points) on 16 vCPUs (AMD EPYC), summing to 1.7 min.", "Together these used 5.4 vCPU-hours.", "These runs were for 3 cuts of its faces together."]}}